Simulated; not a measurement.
{"formula": "La8NiGa2", "space_group": "C2/m", "property": "electric field gradients and quadrupole couplings", "method": {"name": "r²SCAN", "program": "our DFT code", "known_error": "In our tests on 74 crystals, 83 quadrupole couplings of various elements lay typically 10% from the measured ones, and within 25% four times in five, though small ones can be far off."}, "notes": ["The gradients are for atoms at rest. Vzz is the tensor's principal value of largest size. A coupling is the size of eQVzz/h, for the isotope's tabulated quadrupole moment Q (Stone, IAEA, INDC(NDS)-0833, 2021). A site's number counts its element's sites in the structure's order.", "The gradient at Ni is less sure than the known error says. In our repeats of gradients over 0.3 × 10²¹ V/m² that passed our other checks, our DFT code's and VASP's sizes differed by over a quarter at 17 of 48 sites of Ni and 12 of 44 of Ir, against 4% of all others."], "caution": "Some of these results are doubtful; see the notes after them.", "structure": {"cell": {"a": 19.429, "b": 5.113, "c": 6.854, "beta": 106.18}, "sites": [["La", "4i", 0.089, 0, 0.4367], ["La", "4i", 0.1556, 0, 0.9619], ["La", "4i", 0.286, 0, 0.7134], ["La", "4i", 0.4826, 0, 0.2025], ["Ni", "2a", 0, 0, 0], ["Ga", "4i", 0.3211, 0, 0.2831]], "relaxed_in": "r²SCAN", "starting_structure": "a calculated one from the Alexandria database"}, "values": {"sites": {"La1": {"Vzz_1e21_V_per_m2": -2.94, "asymmetry": 0.83, "isotope": "139La", "quadrupole_coupling_size_MHz": 14.6, "highest_NQR_line_MHz": 2.9}, "La2": {"Vzz_1e21_V_per_m2": -10.5, "asymmetry": 0.88, "isotope": "139La", "quadrupole_coupling_size_MHz": 52.4, "highest_NQR_line_MHz": 10.3}, "La3": {"Vzz_1e21_V_per_m2": -3.02, "asymmetry": 0.27, "isotope": "139La", "quadrupole_coupling_size_MHz": 15.0, "highest_NQR_line_MHz": 3.2}, "La4": {"Vzz_1e21_V_per_m2": -7.82, "asymmetry": 0.77, "isotope": "139La", "quadrupole_coupling_size_MHz": 39.0, "highest_NQR_line_MHz": 7.82}, "Ni": {"Vzz_1e21_V_per_m2": -1.63, "asymmetry": 0.24, "isotope": "61Ni", "quadrupole_coupling_size_MHz": 6.39, "highest_NQR_line_MHz": 3.22}, "Ga": {"Vzz_1e21_V_per_m2": -3.15, "asymmetry": 0.83, "Vzz_axis": "along b", "isotope": "69Ga", "quadrupole_coupling_size_MHz": 13.0, "highest_NQR_line_MHz": 7.21}}}, "ground_state": {"method": "r²SCAN", "program": "our DFT code", "energy_above_hull_meV_per_atom": 24, "magnetic_order": "none"}, "notes_on_the_results": {"notes": ["By Löwdin's projections, Ga's p orbital along the axis of Vzz holds 0.79 electrons, and the two across it 0.78 each on average. These counts move charge from anions to cations, so they compare only between sites with like neighbours, and to about 0.03 electron. In our tests an imbalance of under 0.2 electron followed the gradient poorly.", "At La1, La2, La3, La4 and Ni, a coarser mesh of k-points may change the gradient by up to a quarter, or by 0.04 × 10²¹ V/m² where it is small.", "Where the asymmetry is near 1, Vzz's sign and axis say little."]}, "run_times": {"this_property": ["Our DFT code, r²SCAN single point with electric field gradients, 2 runs (11 atoms): 22 s (280 k-points) and 37 s (640 k-points) on 16 vCPUs (AMD EPYC).", "Our DFT code, r²SCAN single point (11 atoms, 280 k-points): 25 s on 16 vCPUs (AMD EPYC).", "Together these used 22 vCPU-minutes."]}}